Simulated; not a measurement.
{"material": "amorphous Si₄O₅N₂", "nominal_atomic_percent": {"N": 18.18, "O": 45.45, "Si": 36.36}, "how_its_cells_were_made": "The learned potential PET-MAD-S 1.6 cooled 6 melts of about 99 atoms (starting temperature 4000 to 4500 K) at 88 to 99 K/ps, with its pressure corrected to DFT's, to 45% of their starting temperature, and then to 300 K in a few ps. VASP, in r²SCAN+rVV10 without spin, then relaxed each glass's atoms and volume at 0 K. Springs kept the hot anions from pairing. So fast a quench leaves more disorder than a real glass has, and the composition may really crystallise or unmix.", "cells": 6, "density": {"method": "The volume that VASP's r²SCAN+rVV10 gave after the learned potential's quench.", "known_error": "It was 4% from the measured density (root mean square) in 45 oxide glasses and dense films.", "caution": "Some of these results are doubtful; see the notes after them.", "g_per_cm3": 2.46, "notes_on_the_results": {"caution": ["In cell 1, 10% of the volume lies over 2.2 Å from any atom, where another cell of this glass has 2%. Such holes can put the density, the conductivity and the dielectric constants far under a dense film's."]}}, "thermal_conductivity": {"method": "Calculated by the harmonic theory of Allen and Feldman, in r²SCAN+rVV10 without spin, by our plane-wave PAW DFT code. That relaxed each cell's atoms again at its volume, to 0.003 eV/Å, and found its force constants by perturbation theory, at 500 eV and Γ. They were interpolated to 4×4×4 wavevectors, with the long-ranged forces of the Born charges. A mode's diffusivity sums its couplings to the others by the heat flux, and we gave that sum's delta function a Gaussian's standard deviation of 1.6 to 1.7 meV, which is four spacings of the lower half of the modes. The modes have Bose–Einstein statistics, and the structure is frozen at every temperature. Anharmonicity, the long free paths of sound waves, any electrons' heat and a film's interfaces are left out.", "known_error": "It usually reads low, and it failed its check on films. For about 55 bulk oxide glasses at room temperature, it gave a median 0.8 of the measured value, and 0.65 to 1.1 for eight in ten. About a quarter of those were measured as diffusivities, which we multiplied by our own heat capacities. For 19 oxide and nitride films the median was 0.8 too, but that range was 0.5 to 1.6, and it predicted the changes between one laboratory's films no better than assuming none. In–Zn and In–Ga–Zn oxides read 0.45 to 0.75, and no oxide of Hf or Zr could be checked. Other temperatures are nearly unchecked, and the cold values can be much lower still, as Si₃N₄'s was at 100 K.", "numerical_tests": "In tests on three to fourteen oxide cells each, other k-points, a higher cutoff or HSE06 moved the value at 300 K by under 2%. Twice the atoms moved Al₂O₃'s by 2%, and SiO₂'s by −1 ± 8%. VASP's force constants, with our own sum, agreed within 3% in two cells.", "cautions": ["Some of these results are doubtful; see the notes after them."], "at_300_k_w_per_m_k": 0.973, "its_standard_error_over_the_cells": 0.03, "by_cell_at_300_k_w_per_m_k": {"1": 0.865, "2": 0.998, "3": 1.01, "4": 0.973, "5": 1.05, "6": 0.934}, "thermal_diffusivity_at_300_k_mm2_per_s": 0.55, "by_temperature_w_per_m_k": {"100 K": 0.426, "150 K": 0.63, "200 K": 0.779, "250 K": 0.889, "300 K": 0.973, "400 K": 1.09, "500 K": 1.16, "600 K": 1.21}, "notes_on_the_results": {"cautions": ["In cell 3, some interpolated modes away from Γ are imaginary, and are left out.", "In cell 3, halving or doubling the Gaussian changes the value at 100 K by 12%."]}}, "minimum_thermal_conductivity": {"method": "Cahill and Pohl's formula, for comparison, with the speeds of sound from Voigt's averages of VASP's r²SCAN+rVV10 elastic constants. For those a learned potential proposed how the ions follow a strain.", "known_error": "For about 75 oxides and nitrides, the value at 300 K was a median 1.0 times the measured one, and 0.7 to 1.6 for eight in ten. Such cells' Young's moduli average about a fifth under the measured ones, so the speeds are probably a tenth low.", "longitudinal_and_transverse_speeds_km_per_s": [7.01, 4.11], "at_300_k_w_per_m_k": 1.2, "at_high_temperature_w_per_m_k": 1.5}, "thermodynamics": {"method": "Our harmonic sums over the same r²SCAN+rVV10 modes of our DFT code, at constant volume.", "known_error": "They weren't checked against measurements. They leave out anharmonicity, expansion, the glass transition and the configurational entropy.", "heat_capacity_j_per_g_k": {"100 K": 0.225, "150 K": 0.376, "200 K": 0.507, "250 K": 0.621, "300 K": 0.717, "400 K": 0.865, "500 K": 0.965, "600 K": 1.03}, "vibrational_entropy_at_300_k_j_per_k_and_mole_of_atoms": 12.5, "zero_point_energy_mev_per_atom": 107.0}, "vibrations": {"method": "Our sums over the same harmonic r²SCAN+rVV10 modes and Allen–Feldman diffusivities of our DFT code, with the cells pooled. A participation ratio is 1 where all atoms share a mode's energy equally.", "known_error": "They weren't checked against measurements. In four cells of various glasses, VASP's wavenumbers agreed within about 5 cm⁻¹ (root mean square). So small a cell describes the lowest band poorly, and overstates a localised mode's participation ratio.", "columns": ["per cent of the modes", "their mean diffusivity in mm²/s", "per cent of the conductivity at 300 K", "their mean participation ratio at Γ", "per cent of the infrared intensity at Γ, by the Born charges of every cell"], "by_wavenumber_per_cm": {"0 to 100": [3.5, 1.137, 12.2, 0.41, 0.0], "100 to 200": [10.5, 0.783, 24.7, 0.48, 0.3], "200 to 300": [11.8, 0.673, 22.3, 0.48, 1.0], "300 to 400": [13.3, 0.526, 17.6, 0.48, 3.9], "400 to 500": [11.7, 0.388, 10.0, 0.46, 7.6], "500 to 600": [5.9, 0.343, 3.7, 0.4, 3.3], "600 to 700": [6.0, 0.367, 3.3, 0.35, 3.8], "700 to 800": [8.2, 0.27, 2.6, 0.32, 7.3], "800 to 900": [7.2, 0.183, 1.2, 0.24, 13.1], "900 to 1000": [6.1, 0.14, 0.6, 0.15, 19.6], "1000 to 1100": [7.8, 0.229, 0.9, 0.21, 26.5], "1100 to 1200": [5.4, 0.273, 0.6, 0.18, 9.1], "1200 to 1300": [2.2, 0.194, 0.1, 0.08, 3.3], "1300 to 1400": [0.3, 0.032, 0.0, 0.02, 0.9], "1400 to 1500": [0.1, 0.036, 0.0, 0.02, 0.2]}}, "dielectric_response": {"method": "Perturbation theory in r²SCAN+rVV10 by our DFT code, on a shifted 2×2×2 mesh, with the ions' part from the harmonic modes at Γ. One soft mode can dominate that part in a cell, so these are medians over every cell.", "known_error": "These weren't themselves checked against measurements. In 356 oxide cells both constants were a median 2% above those of a method in VASP, whose static constant erred by about 25% against measured oxides. That one was 1.6 to 1.8 times too high for five of nine films with much La or Zr, and only 0.4 to 0.6 of the four highest measured constants, those of Nb₂O₅, SrTa₂O₆, LaLuO₃ and a bismuth borate.", "electronic_dielectric_constant": 2.64, "static_dielectric_constant": 4.84, "mean_born_charges_e": {"N": -2.03, "O": -1.72, "Si": 3.17}}, "run_times": ["r²SCAN+rVV10 relaxation, perturbation theory with a field and Allen–Feldman sums in our DFT code, 6 runs (99 atoms): 346 to 495 s each on 16 vCPUs (AMD EPYC)."]}